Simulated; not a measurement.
{"material": "Ag(001) on Y₂O₃(110) (bixbyite structure)", "family": "metal films on oxides and halides", "design": {"metal": "Ag(001)", "substrate": "Y2O3(110)"}, "interface": "Ag(001) on Y₂O₃(110) (bixbyite structure)", "metal_structure": "fcc", "model": "A clean film on a clean face, at 0 K. It is strained to a common cell with at least six of its atoms to a layer, and never to a smaller one or a multiple of that, even where the two lattices match, so it usually meets the face at many different sites. The work of adhesion is the work to part them, or twice the metal's surface energy if that is less. The contact angle follows from it by the Young–Dupré equation.", "method": "r²SCAN+rVV10 with PAW at 450 eV, in the DFT code. The learned potential PET-MAD searched for the face's reconstruction and the film's placing, and DFT relaxed the lowest that it found, with the ceramic's lower half held and the film's outer layers rigid. There is no dipole correction. Each material's crystal and surface energy, and an insulator's band edges, were calculated once beforehand, and aren't among this design's timed runs.", "check_against_measurements": {"summary": "The work of adhesion was compared with published wetting, mostly read at second hand (Harding 1970, Ogino 1973, Li 1992, Gladkikh 2015, and others). Nearly all is of liquid drops, whose works were divided by 0.78, the median ratio of the liquids' measured tensions to the calculated surface energies. On 46 pairs, changes were 0.73 J/m² off, against 0.84 for predicting none, but changes of substrate alone were no better than predicting none, and Fe, Co and Ni on silica came out about 1 J/m² too low. So the least change is supported only for a change of metal. A single contact angle, fitted to all pairs, does better, at 0.60. Pairs that reacted in the laboratory were left out, though some are allowed here, such as Ti on MgO. The angle was not scored, and the height and the barrier are unchecked. Three pairs that were found later, on Y₂O₃ and BaTiO₃, were missed by 0.4 to 0.6 J/m², and leave those figures nearly as they are. Only 16 of the listed crystals were compared, so the rest are unchecked, as are films of Sb, Bi and compounds.", "properties": {"work of adhesion": {"bar": "missed, with an error in a change of 0.73 J/m² where at most 0.45 was allowed, and 73% of signs right where 80% were needed", "least_change_taken_as_resolved": "0.8 J/m²"}}, "failed": {"a work of adhesion's change between two substrates": "an error in a change of 0.68 J/m², against a bar of 0.45 and 0.60 for predicting no change"}}, "known_limit": "The work to part is the strained film's, while the metal's surface energy is the unstrained one. The contact angle, the cap on the work of adhesion and any interface energy therefore mix the two, and may be biased where the strain changes the film's area by over 5%, as it does in this cell. The size of that bias wasn't calculated.", "work_of_adhesion_J_per_m2": 0.91, "work_to_part_J_per_m2": 0.91, "work_to_part_before_sides_relax_J_per_m2": 0.97, "work_to_part_by_PET_MAD_J_per_m2": 0.62, "given_back_as_sides_relax_J_per_m2": {"film": 0.03, "ceramic": 0.03}, "contact_angle_degrees": 107, "metal_surface_energy_J_per_m2": 1.29, "ceramic_surface_energy_mean_of_both_faces_J_per_m2": 1.51, "first_layer_above_highest_ceramic_atom_angstrom": 2.37, "first_layer_to_nearest_ceramic_atom": {"Ag–O": {"least_angstrom": 2.31, "mean_angstrom": 2.97, "film_atoms": 9, "film_atoms_near_the_least": 2, "near_means_within_angstrom": 0.35}, "Ag–Y": {"least_angstrom": 3.06, "mean_angstrom": 3.23, "film_atoms": 9, "film_atoms_near_the_least": 8, "near_means_within_angstrom": 0.35}}, "in_the_top_angstrom_of_a_cell_of_the_bare_face": "6 O and 4 Y", "area_angstrom2": 79.2, "film_principal_strains": [0.0601, -0.0005], "angle_as_laid_between_film_shortest_in_plane_bond_and_face_shortest_repeat_degrees": 0.0, "k_mesh": [3, 3, 1], "electron_barrier_with_HSE06_edges_eV": 2.69, "ceramic_HSE06_gap_on_its_mesh_eV": 5.69, "barrier_range_over_the_middle_atoms_eV": 0.25, "barrier_definition": "The bulk's HSE06 conduction edge, lined up on the electrostatic potential at the slab's middle atoms, less the slab's r²SCAN+rVV10 Fermi level. The range is the span of those atoms' line-ups. That span is between single sites of a thin, relaxed slab, and isn't the mean's error. In 173 test designs the innermost atoms alone moved the mean by at most about 0.25 eV.", "bulk_HSE06_and_r2SCAN_edges_seconds_on_16_CPUs": 275, "structure_relaxed_by_PET_MAD": {"cell_angstrom": [[-3.055, 8.641, 0.0], [-9.165, 0.0, 0.0], [0.0, 0.0, 32.94]], "elements": ["O", "Y", "O", "O", "Y", "Y", "O", "O", "Y", "O", "Y", "O", "O", "O", "Y", "Y", "O", "O", "O", "Y", "O", "Y", "O", "O", "Y", "Y", "O", "O", "Y", "O", "Y", "O", "O", "O", "Y", "Y", "O", "O", "O", "Y", "O", "Y", "O", "O", "Y", "Y", "O", "O", "Y", "O", "Y", "O", "O", "O", "Y", "Y", "O", "O", "O", "Y", "O", "Y", "O", "O", "Y", "Y", "O", "O", "Y", "O", "Y", "O", "O", "O", "Y", "Y", "O", "O", "O", "Y", "Ag", "Ag", "Ag", "Ag", "Ag", "Ag", "Ag", "Ag", "Ag", "Ag", "Ag", "Ag", "Ag", "Ag", "Ag", "Ag", "Ag", "Ag", "Ag", "Ag", "Ag", "Ag", "Ag", "Ag", "Ag", "Ag", "Ag", "Ag", "Ag", "Ag", "Ag", "Ag", "Ag", "Ag", "Ag", "Ag"], "positions_angstrom": [[-3.92, 4.39, 5.5], [-7.374, 8.434, 5.7], [-6.876, 6.312, 5.565], [-9.703, 2.736, 5.732], [-4.6, 6.423, 5.876], [-7.662, 2.129, 5.909], [-5.504, 1.663, 5.784], [-2.401, 6.682, 6.081], [-1.822, 4.477, 6.059], [-5.33, 8.624, 6.123], [-4.784, 3.307, 7.224], [-8.303, 0.817, 7.447], [-8.297, 7.821, 7.514], [-7.094, 3.423, 7.501], [-7.466, 5.655, 7.609], [-1.335, 1.385, 7.526], [-9.658, 5.267, 7.75], [-5.146, 5.54, 7.792], [-2.595, 3.245, 7.749], [-10.524, 7.386, 7.859], [-2.322, 0.101, 9.156], [-7.428, 2.013, 9.287], [-5.114, 2.201, 9.238], [-2.597, 6.333, 9.424], [-4.58, 0.002, 9.524], [-1.542, 4.313, 9.504], [-9.64, 2.306, 9.548], [-7.107, 6.431, 9.734], [-4.792, 6.62, 9.734], [-9.907, 8.563, 9.817], [-1.72, 1.218, 11.097], [-9.642, 5.394, 11.198], [-7.105, 3.055, 11.22], [-2.582, 3.374, 11.29], [-10.891, 7.281, 11.364], [-4.781, 2.96, 11.364], [-5.115, 5.175, 11.445], [-3.914, 0.801, 11.519], [-3.914, 7.835, 11.528], [-7.44, 5.26, 11.606], [-6.966, 0.009, 12.936], [-10.5, 4.181, 13.004], [-0.721, 1.925, 13.008], [-6.836, 6.79, 13.168], [-7.633, 2.161, 13.264], [-4.579, 6.477, 13.24], [-2.325, 6.163, 13.329], [-5.376, 2.392, 13.483], [-4.766, 0.132, 13.504], [-8.317, 4.314, 13.578], [-10.878, 7.706, 14.88], [-5.256, 5.111, 14.958], [-2.206, 3.519, 14.979], [-4.053, 7.784, 15.042], [-1.322, 1.355, 15.104], [-7.454, 5.678, 15.122], [-3.524, 0.938, 15.211], [-8.147, 1.284, 15.314], [-8.679, 7.559, 15.288], [-4.383, 3.08, 15.34], [-8.461, 4.417, 16.737], [-4.418, 6.329, 16.755], [-11.253, 6.482, 16.724], [-5.614, 2.022, 16.958], [-1.54, 4.294, 17.035], [-7.618, 8.611, 17.086], [-6.598, 6.593, 17.086], [-0.991, 2.1, 17.226], [-7.816, 2.279, 17.343], [-3.794, 4.222, 17.362], [-7.92, 5.54, 18.592], [-3.491, 1.168, 18.718], [-4.076, 7.38, 18.672], [-8.789, 7.599, 18.599], [-4.749, 2.944, 18.774], [-10.913, 7.251, 18.767], [-8.264, 0.797, 18.884], [-10.104, 5.124, 19.041], [-6.812, 3.64, 19.009], [-1.328, 0.814, 18.951], [-6.716, 3.662, 21.331], [-7.666, 6.537, 21.553], [-10.361, 5.433, 21.341], [-13.091, 4.539, 21.47], [-8.727, 9.289, 21.367], [-11.457, 8.514, 21.523], [-14.089, 7.304, 21.341], [-9.443, 2.644, 21.47], [-15.225, 10.357, 21.429], [-4.857, 2.637, 23.36], [-5.81, 5.499, 23.397], [-8.537, 4.561, 23.396], [-11.261, 3.612, 23.415], [-6.839, 8.435, 23.399], [-9.589, 7.439, 23.385], [-12.24, 6.478, 23.367], [-10.568, 10.384, 23.387], [-13.341, 9.353, 23.392], [-6.68, 3.608, 25.402], [-7.698, 6.489, 25.402], [-10.414, 5.529, 25.402], [-13.129, 4.568, 25.402], [-8.716, 9.369, 25.402], [-11.432, 8.409, 25.402], [-14.148, 7.449, 25.402], [-9.395, 2.648, 25.402], [-15.166, 10.329, 25.402], [-4.813, 2.648, 27.44], [-5.831, 5.528, 27.44], [-8.547, 4.568, 27.44], [-11.262, 3.608, 27.44], [-6.849, 8.409, 27.44], [-9.565, 7.449, 27.44], [-12.281, 6.489, 27.44], [-10.583, 10.329, 27.44], [-13.299, 9.369, 27.44]]}, "structure_relaxed_by_DFT": {"cell_angstrom": [[-3.055, 8.641, 0.0], [-9.165, 0.0, 0.0], [0.0, 0.0, 32.94]], "elements": ["O", "Y", "O", "O", "Y", "Y", "O", "O", "Y", "O", "Y", "O", "O", "O", "Y", "Y", "O", "O", "O", "Y", "O", "Y", "O", "O", "Y", "Y", "O", "O", "Y", "O", "Y", "O", "O", "O", "Y", "Y", "O", "O", "O", "Y", "O", "Y", "O", "O", "Y", "Y", "O", "O", "Y", "O", "Y", "O", "O", "O", "Y", "Y", "O", "O", "O", "Y", "O", "Y", "O", "O", "Y", "Y", "O", "O", "Y", "O", "Y", "O", "O", "O", "Y", "Y", "O", "O", "O", "Y", "Ag", "Ag", "Ag", "Ag", "Ag", "Ag", "Ag", "Ag", "Ag", "Ag", "Ag", "Ag", "Ag", "Ag", "Ag", "Ag", "Ag", "Ag", "Ag", "Ag", "Ag", "Ag", "Ag", "Ag", "Ag", "Ag", "Ag", "Ag", "Ag", "Ag", "Ag", "Ag", "Ag", "Ag", "Ag", "Ag"], "positions_angstrom": [[-3.92, 4.39, 5.5], [-7.374, 8.434, 5.7], [-6.876, 6.312, 5.565], [-9.703, 2.736, 5.732], [-4.6, 6.423, 5.876], [-7.662, 2.129, 5.909], [-5.504, 1.663, 5.784], [-2.401, 6.682, 6.081], [-1.822, 4.477, 6.059], [-5.33, 8.624, 6.123], [-4.784, 3.307, 7.224], [-8.303, 0.817, 7.447], [-8.297, 7.821, 7.514], [-7.094, 3.423, 7.501], [-7.466, 5.655, 7.609], [-1.335, 1.385, 7.526], [-9.658, 5.267, 7.75], [-5.146, 5.54, 7.792], [-2.595, 3.245, 7.749], [-10.524, 7.386, 7.859], [-2.322, 0.101, 9.156], [-7.428, 2.013, 9.287], [-5.114, 2.201, 9.238], [-2.597, 6.333, 9.424], [-4.58, 0.002, 9.524], [-1.542, 4.313, 9.504], [-9.64, 2.306, 9.548], [-7.107, 6.431, 9.734], [-4.792, 6.62, 9.734], [-9.907, 8.563, 9.817], [-1.72, 1.218, 11.097], [-9.642, 5.394, 11.198], [-7.105, 3.055, 11.22], [-2.582, 3.374, 11.29], [-10.891, 7.281, 11.364], [-4.781, 2.96, 11.364], [-5.115, 5.175, 11.445], [-3.914, 0.801, 11.519], [-3.914, 7.835, 11.528], [-7.44, 5.26, 11.606], [-6.965, 0.009, 12.929], [-10.496, 4.18, 12.996], [-0.716, 1.925, 13.002], [-6.834, 6.794, 13.165], [-7.631, 2.162, 13.261], [-4.576, 6.479, 13.236], [-2.323, 6.162, 13.322], [-5.373, 2.391, 13.481], [-4.767, 0.136, 13.501], [-8.312, 4.315, 13.573], [-10.875, 7.709, 14.866], [-5.249, 5.111, 14.95], [-2.198, 3.518, 14.97], [-4.046, 7.787, 15.035], [-1.312, 1.357, 15.098], [-7.445, 5.685, 15.111], [-3.515, 0.942, 15.202], [-8.141, 1.281, 15.308], [-8.677, 7.567, 15.282], [-4.374, 3.08, 15.335], [-8.452, 4.42, 16.72], [-4.408, 6.327, 16.738], [-11.243, 6.477, 16.699], [-5.606, 2.023, 16.946], [-1.535, 4.293, 17.015], [-7.604, 8.613, 17.072], [-6.586, 6.596, 17.061], [-0.977, 2.103, 17.214], [-7.811, 2.284, 17.329], [-3.784, 4.223, 17.347], [-7.905, 5.542, 18.563], [-3.477, 1.178, 18.705], [-4.065, 7.392, 18.652], [-8.773, 7.601, 18.583], [-4.745, 2.944, 18.754], [-10.895, 7.25, 18.727], [-8.248, 0.803, 18.886], [-10.091, 5.134, 19.011], [-6.808, 3.644, 18.986], [-1.314, 0.822, 18.938], [-6.728, 3.659, 21.293], [-7.682, 6.537, 21.505], [-10.374, 5.412, 21.293], [-13.108, 4.541, 21.438], [-8.726, 9.311, 21.328], [-11.462, 8.518, 21.458], [-14.104, 7.298, 21.293], [-9.442, 2.642, 21.431], [-15.227, 10.367, 21.401], [-4.866, 2.638, 23.296], [-5.825, 5.511, 23.339], [-8.541, 4.561, 23.335], [-11.267, 3.609, 23.363], [-6.845, 8.423, 23.338], [-9.602, 7.44, 23.316], [-12.244, 6.484, 23.292], [-10.574, 10.371, 23.339], [-13.346, 9.348, 23.312], [-6.685, 3.608, 25.307], [-7.704, 6.488, 25.307], [-10.419, 5.528, 25.307], [-13.135, 4.568, 25.307], [-8.722, 9.368, 25.307], [-11.438, 8.408, 25.307], [-14.153, 7.448, 25.307], [-9.401, 2.648, 25.307], [-15.172, 10.328, 25.307], [-4.818, 2.648, 27.345], [-5.837, 5.528, 27.345], [-8.552, 4.568, 27.345], [-11.268, 3.608, 27.345], [-6.855, 8.408, 27.345], [-9.571, 7.448, 27.345], [-12.286, 6.488, 27.345], [-10.589, 10.328, 27.345], [-13.305, 9.368, 27.345]]}, "run_times": ["search of a film's placings with PET-MAD (116 atoms): 67 s on 16 vCPUs (AMD EPYC).", "r²SCAN+rVV10 relaxation of a slab, 5 runs (36 to 116 atoms): 69 to 215 s each on 16 vCPUs (AMD EPYC, Intel Xeon).", "r²SCAN+rVV10 levels of a slab (116 atoms): 124 s on 16 vCPUs (AMD EPYC)."]}